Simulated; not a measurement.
{"formula": "Ti6TaBi", "space_group": "Amm2", "property": "altermagnetism and spin splitting", "method": {"name": "r²SCAN", "program": "dft", "known_error": "Its classing of a given order agreed with a second analysis for all 137 antiferromagnets in our tests, so it is as sure as the calculated order and structure."}, "notes": ["The values leave out spin–orbit coupling.", "The remaining notes are on the crystal's structure and ground state.", "r²SCAN can give a metal moments that are too large, or that the real one lacks, and can choose the wrong order."], "caution": "The crystal's structure or ground state is in some doubt; see the notes after the results.", "structure": {"cell": {"a": 4.687, "b": 6.571, "c": 9.51}, "sites": [["Ti", "2a", 0, 0, 0], ["Ti", "2b", 0.5, 0, 0.2312], ["Ti", "4d", 0, 0.2272, 0.2409], ["Ti", "4e", 0.5, 0.2438, 0.484], ["Ta", "2a", 0, 0, 0.4847], ["Bi", "2b", 0.5, 0, 0.7371]], "relaxed_in": "r²SCAN", "starting_structure": "a calculated one from the Alexandria database"}, "values": {"is_altermagnet": false, "largest_spin_moment_within_a_sphere_μB": 0.96, "best_other_order_less_best_altermagnet_meV_per_magnetic_atom": -11}, "ground_state": {"method": "r²SCAN", "program": "dft", "energy_above_hull_meV_per_atom": 58, "magnetic_order": "antiferromagnetic"}, "notes_on_the_results": {"notes": ["In the calculated order, spins are opposed in half of the Ti1–Ti3 pairs at 2.73 Å and in half of the Ti2–Ti3 pairs at 2.78 Å. An element's sites are numbered as they come in the structure. The real crystal's pattern can be another.", "It isn't an altermagnet, since a translation takes one spin's atoms to the other's, which makes the two spins' bands the same at every k-point. Of the orders that were searched, the best altermagnet lies 11 meV per Ti higher.", "The remaining notes are on the crystal's structure and ground state.", "A non-collinear magnetic order, of which none was calculated, is likely to be lower.", "In its magnetic order, a distortion shifts atoms by up to 0.02 Å, which is averaged out in the structure that is given."]}}